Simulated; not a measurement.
{"formula": "BaSrCaMgSi2O8", "space_group": "P3m1", "property": "large polarons", "method": {"name": "r²SCAN, by Fröhlich's model and Feynman's solution of it, from the band masses, the Born charges and the vibrations at Γ", "program": "dft", "known_error": "In our tests on six simple semiconductors and halides, the electrons' coupling lay within 20% of the value that follows from measurements in five (listed by Devreese, arXiv:cond-mat/0004497) and was half of it in CuCl (whose measured phonon we took from memory), and holes, edges of d or f bands and compounds of Pb, Bi or Po weren't tested."}, "notes": ["Masses are in electron masses, at the polar phonons' energy from each band edge, and α is the Fröhlich coupling. The model leaves out short-range forces, which can trap a carrier whatever its α.", "The remaining notes are on the crystal's structure and ground state.", "The gap in r²SCAN is typically 20 to 30% too narrow, by our tests."], "caution": "Some of these results are doubtful; see the notes after them.", "values": {"electron_frohlich_coupling": null, "electron_polaron_binding_meV": null, "electron_polaron_mass_m_e": null, "hole_frohlich_coupling": null, "hole_polaron_binding_meV": null, "hole_polaron_mass_m_e": null, "mean_longitudinal_polar_phonon_meV": null}, "structure": {"cell": {"a": 5.463, "c": 6.908}, "sites": [["Ba", "1a", 0, 0, 0], ["Sr", "1b", "1/3", "2/3", 0.3441], ["Ca", "1c", "2/3", "1/3", 0.6645], ["Mg", "1a", 0, 0, 0.5009], ["Si", "1b", "1/3", "2/3", 0.7739], ["Si", "1c", "2/3", "1/3", 0.2262], ["O", "1b", "1/3", "2/3", 0.0046], ["O", "1c", "2/3", "1/3", 0.9923], ["O", "3d", 0.1747, 0.8253, 0.6783], ["O", "3d", 0.8247, 0.1753, 0.3231]], "relaxed_in": "r²SCAN", "starting_structure": "a calculated one from the Materials Project"}, "ground_state": {"method": "r²SCAN", "program": "dft", "energy_above_hull_meV_per_atom": 14, "magnetic_order": "none"}, "notes_on_the_results": {"notes": ["A vibration at Γ is imaginary, at 136i cm⁻¹, so the crystal would distort. That vibration's kinetic energy is 100% O.", "ε∞ is 3.16. What follows is for the undistorted crystal, and leaves out any vibration that stays imaginary with the long wave's own field. By the others, 1/ε∞ − 1/ε₀, as a mean over directions, is 0.274. The longitudinal polar modes that screen most lie between 20 and 124 meV. One mean stands for them only roughly. Of all this, only ε∞ counts as a value.", "Electrons, at Γ: the conductivity mass is 0.44, and α uses ⟨√m⟩² = 0.44. Summed over the polar modes, α is 3.24, and with a mean phonon of 48 meV the length √(ħ/2mω) is 13.5 Å. The polaron is bound by 161 meV, and its mass is 0.89. None of these numbers for the electrons counts as a value, since the crystal would distort.", "Holes, at K: the conductivity mass is 2.7, and α uses ⟨√m⟩² = 4.5. Summed over the polar modes, α is 10.58, and with a mean phonon of 47 meV the length √(ħ/2mω) is 4.3 Å. The polaron is bound by 695 meV, and its mass is 1200. With the band's anisotropy, the coupling is taken to add to the polaron's mass as α = 13.29 would in a round band. By direction and band, the masses run from about 1.5 to 12 or more, so one mass stands for them only roughly. The polaron's binding and mass are unsure, since so strongly coupled a carrier may well trap itself and hop, which a large polaron's model doesn't describe. None of these numbers for the holes counts as a value, since the crystal would distort, and since in r²SCAN another valley at Γ, or a flat stretch of the band, lies within 0.05 eV of their edge, and the model leaves that out."]}, "run_times": {"this_property": ["r²SCAN DFPT Γ-point phonons, permittivity and Born charges with their ground state (14 atoms, 72 k-points, further k-points of its own for the field's response): 17 s on 16 vCPUs (AMD EPYC).", "r²SCAN single point with band energies, 4 runs (14 atoms, 72 k-points): from 13 s (bands at 9 k-points) to 39 s (bands at 70 k-points) on 4 vCPUs (Intel Xeon), summing to 98 s.", "Together these used 11 vCPU-minutes."]}}